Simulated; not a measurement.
{"formula": "ZrSnTe", "space_group": "I4/mmm", "property": "Mössbauer parameters", "of": {"nucleus": "119Sn"}, "method": {"name": "r²SCAN", "program": "dft", "known_error": "In our tests its isomer shifts missed 27 measured ones by 0.12 mm/s on average, and its splittings were typically a quarter off, and too large for tin(II)."}, "notes": ["The parameters are for atoms at rest. Velocities are for the γ ray of 23.87 keV. The splitting has the sign of eQVzz, for the excited level's tabulated quadrupole moment Q of −132 mb (Stone, IAEA, INDC(NDS)-0833, 2021).", "The isomer shift is against CaSnO₃ or SnO₂, from the density at the nucleus by a straight line that is fitted to the measured shifts of 27 sites. How well it ranks similar crystals hasn't been tested.", "Spin–orbit coupling is left out, which can move the gradients at and beside Sn and Te. In our tests it moved some heavy elements' by next to nothing, and Bi's in Bi₂Se₃ by over half."], "caution": "The crystal's structure or ground state is in some doubt; see the notes after the results.", "values": {"sites": {"Sn": {"isomer_shift_mm_per_s": 1.87, "quadrupole_splitting_mm_per_s": 1.55, "Vzz_1e21_V_per_m2": -18.2, "asymmetry": 0.41, "Vzz_axis": "along c"}}}, "structure": {"cell": {"a": 4.105, "c": 17.534}, "sites": [["Zr", "4e", 0, 0, 0.1328], ["Sn", "4c", 0, 0.5, 0], ["Te", "4e", 0, 0, 0.3088]], "relaxed_in": "r²SCAN", "starting_structure": "a calculated one from the Alexandria database"}, "ground_state": {"method": "r²SCAN", "program": "dft", "energy_above_hull_meV_per_atom": 93, "magnetic_order": "none"}, "notes_on_the_results": {"notes": ["By Löwdin's projections, Sn's valence shell holds 1.35 s and 2.88 p electrons, of which the p orbital along the axis of Vzz holds 1.15 electrons, and the two across it 0.86 each on average. These counts move charge from anions to cations, so they compare only between sites with like neighbours, and to about 0.03 electron. In our tests such counts followed large changes of a gradient, but not always those of about 10%. In a few test crystals an s electron was worth about +3.6 mm/s of shift, and a p electron −0.4.", "The remaining notes are on the crystal's structure and ground state.", "The crystal lies 93 meV per atom above another structure of this formula, one from the Materials Project in space group P4/nmm."]}, "run_times": {"this_property": ["r²SCAN single point with electric field gradients (6 atoms, 2,700 k-points): 18 s on 16 vCPUs (AMD EPYC).", "r²SCAN single point with electric field gradients (6 atoms, 1,600 k-points): 15 s on 4 vCPUs (AMD EPYC).", "r²SCAN single point (6 atoms, 576 k-points): 17 s on 4 vCPUs (AMD EPYC).", "Together these used 6.9 vCPU-minutes."]}}